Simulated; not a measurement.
{"formula": "Ti2FeNiIr2Al2", "space_group": "P-4m2", "property": "Bader charges", "method": {"name": "r²SCAN, with Bader's analysis of the density", "program": "our DFT code", "known_error": "In our tests on over 100 crystals, our DFT code's and VASP's mean charges of an element differed by 0.01 e in the median, and by about 0.3 e at most, in perchlorates, where our DFT code's match a calculation with all the electrons."}, "notes": ["Sites are numbered by element in the order of the structure's list, and are given only where an element's atoms differ by 0.05 e or more.", "A Bader charge is not an oxidation state: in a salt it's usually smaller, and in an alloy it also counts how the atoms share the space.", "Our own script averages the atoms' charges, and gives any maximum of the density on a bond between two like atoms of a non-metal or metalloid to those atoms.", "Electrons between the atoms, as in an electride, count as an atom's unless the density has a maximum there.", "The values leave out spin–orbit coupling.", "The remaining notes are on the crystal's structure and ground state.", "r²SCAN can give a metal moments that are too large, or that the real one lacks, and can choose the wrong order."], "values": {"mean_charges_e": {"Ti": 1.5, "Fe": -0.59, "Ni": -0.72, "Ir": -2.81, "Al": 1.97}, "charges_of_unlike_sites_e": {"Ir1": -2.84, "Ir2": -2.78}, "mean_basin_volumes_Å3": {"Ti": 8.8, "Fe": 14.1, "Ni": 14.2, "Ir": 25.2, "Al": 5.5}}, "structure": {"cell": {"a": 4.251, "c": 5.94}, "sites": [["Ti", "2g", 0, 0.5, 0.2454], ["Fe", "1a", 0, 0, 0], ["Ni", "1c", 0.5, 0.5, 0.5], ["Ir", "1b", 0.5, 0.5, 0], ["Ir", "1d", 0, 0, 0.5], ["Al", "2g", 0, 0.5, 0.7497]], "relaxed_in": "r²SCAN", "starting_structure": "a calculated one from the Open Quantum Materials Database"}, "ground_state": {"method": "r²SCAN", "program": "our DFT code", "energy_above_hull_meV_per_atom": 0, "magnetic_order": "antiferromagnetic"}, "run_times": {"this_property": ["Our DFT code, r²SCAN single point with Bader charges (16 atoms, 432 k-points, spin-polarised): 84 s on 16 vCPUs (AMD EPYC)."]}}